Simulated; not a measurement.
{"material": "amorphous SiO₂/largely crystalline HfO₂ with an oxide layer of 50% Dy and 50% Ra, at 3.6×10¹⁴ cations/cm²", "family": "thinner and thicker dipole layers between amorphous silica and largely crystalline hafnia", "design": {"dopant": "Ra", "codopant": "Dy", "share": 50, "cations": 4}, "added_cations_1e14_per_cm2": {"Dy": 1.81, "Ra": 1.81}, "method": "Learned potentials made this structure. NEP89 quenched the two films, and PET-MAD relaxed them, and then, with every mass set to 25 u, melted the middle of the stack at 5000 K, held it at 3200 K for 4.5 ps, cooled it to 1400 K in 9 ps and then to 100 K, and relaxed it. r²SCAN in our DFT code at 500 eV (PAW, Γ point, dipole correction) then relaxed it for up to 12 steps, towards 0.12 eV/Å. Atoms tagged 0 stayed where the potentials put them, and those tagged 2 moved as one body. The undoped stacks' and crystalline oxides' values were calculated beforehand in our DFT code, with the same PAW files. A threshold shift is the vacuum step of a blank, which is the same stack with a layer of HfO₂, less this stack's. The learned potential is poor for open 4f shells, so it melted Y in place of Dy, and only the DFT relaxation tells the two apart. There Dy is trivalent, with its 4f electrons held in the core, so their levels are left out of the gap. The blank's layer has as many cations as this one. What HSE06 adds to the blank is taken from a blank with eight. No cell was tested for whether bonds still join the silica to the hafnia.", "check_against_measurements": "At this dose the method failed its check. With La, Al and Y, mean shifts from the blank were 0.165 V off, where predicting no shift gives 0.166, though the three came out in the measured order. From the stack with no layer, which wasn't the check's zero, they were 0.05 V off. The measured values were interpolated or scaled from other doses, and the other elements and quantities are unchecked at this one. Measured with Dy alone, in other stacks: about −0.25 V from a 1 nm cap, of which an unknown share reached the interface (Van Elshocht et al., Journal of Vacuum Science and Technology B 27, 209, 2009). No measured shift was compared for Ra.", "limits": "There is no silicon channel, gate metal or fixed charge, and the layer was put at the interface by hand. The potentials have no explicit long-range electrostatics. PET-MAD's energies favour large dipoles more than r²SCAN's do, so it probably exaggerates differences between layers. The slab's free faces can set its gap. The melt's height is fixed by an assumed volume for each oxide, which the added thickness mostly repeats.", "note": "This is one small glass. Its step scatters from glass to glass by 0.6 to 1.2 V, depending on the layer, so only the mean of many is a prediction. A state's shares are as our DFT code divides it among the atoms, and another division would give other shares.", "caution": "Some of these results are doubtful; see the notes after them.", "zero_of_the_shifts": "The blank only adds HfO₂ to HfO₂, which should shift nothing, yet its vacuum step lies 0.21 ± 0.05 V from that of the stack with no layer, for an unknown cause. So the zero of these shifts is unsure by about that much, and those from the blank were mostly more negative than the measured ones.", "threshold_shift_of_all_cells_V": {"mean": -0.518, "standard_error": 0.079, "cells": 128, "mean_from_the_stack_with_no_layer": -0.305}, "r2SCAN": {"vacuum_step_hafnia_less_silica_eV": -0.937, "slab_gap_eV": 4.452, "highest_filled_state_shares": {"O": 0.95, "Si": 0.0, "Hf": 0.05, "Ra": 0.0, "Dy": 0.0}, "lowest_empty_state_shares": {"O": 0.52, "Si": 0.01, "Hf": 0.44, "Ra": 0.02, "Dy": 0.01}, "threshold_shift_V": -0.145, "largest_force_left_eV_per_angstrom": 0.116, "dopants": {"Dy": {"effective_coordination_number": 5.61, "oxygen_bond_angstrom": 2.287, "share_of_its_oxygens_on_Si": 0.46, "share_of_its_oxygens_on_Hf": 0.77}, "Ra": {"effective_coordination_number": 7.3, "oxygen_bond_angstrom": 2.878, "share_of_its_oxygens_on_Si": 0.24, "share_of_its_oxygens_on_Hf": 0.88}}, "Si_O_Si_bridges": 43, "oxygens_on_one_Si": 10, "O_O_bonds": 0}, "structure_from_the_learned_potentials": {"cell_angstrom": [10.5, 10.5, 28.0], "elements": "O O Si Si Si Si O Si O O O Si O O O O O O O O Si Si Si Si O O O O O O O Si O O O O O O Si O Si O O O Si Si Si Si O O Si Si Si O O O Si O O O O O O Si Si Si O O O O O O Hf O O O Hf O Hf O O Hf Hf O Hf O O O O Hf O Hf Hf O O O O O O O O O O O O O O O O Hf O O Hf Hf O Hf O O O O Hf Hf Hf O Hf Hf Hf Hf O O O O O O Hf O O O O Hf Hf O O Hf O O Ra Dy O O Dy Ra O", "tags": "010000111110011101010010010000100010011011011011111011111011000100110000112111222221222122211122112221212111111212222112121212211211222112112121111111111", "positions_angstrom": [[1.488, 1.186, 6.848], [3.482, 1.509, 9.646], [5.208, 3.607, 6.192], [2.001, 6.512, 8.413], [0.108, 1.765, 7.543], [2.524, 10.424, 6.622], [9.501, 2.806, 11.102], [6.896, 2.605, 14.299], [3.255, 3.437, 11.35], [8.432, 2.429, 14.776], [5.979, 3.744, 15.058], [10.142, 4.735, 7.842], [2.964, 9.984, 8.141], [6.741, 8.354, 12.66], [4.449, 9.75, 10.383], [5.813, 0.303, 12.474], [0.076, 7.246, 5.049], [4.209, 8.379, 18.731], [6.92, 10.474, 6.061], [4.023, 9.214, 13.21], [5.449, 0.636, 6.395], [6.545, 5.991, 6.334], [3.968, 4.879, 11.304], [3.738, 6.014, 6.057], [5.057, 3.62, 7.809], [6.525, 3.878, 10.036], [7.717, 6.801, 5.578], [5.443, 2.107, 5.715], [2.614, 6.814, 5.224], [1.752, 9.341, 5.69], [2.021, 7.079, 9.901], [5.653, 4.68, 8.872], [9.348, 0.839, 7.033], [1.266, 7.563, 7.417], [5.38, 4.962, 12.14], [9.539, 5.99, 7.022], [3.376, 6.123, 7.642], [3.449, 0.968, 12.207], [9.458, 4.385, 10.729], [9.103, 8.836, 6.164], [4.39, 10.188, 11.972], [0.424, 2.016, 9.065], [10.342, 3.314, 7.062], [6.284, 1.203, 14.883], [6.715, 4.157, 11.639], [9.23, 7.217, 5.978], [2.822, 1.911, 11.073], [6.045, 7.941, 14.104], [4.43, 5.28, 9.8], [9.191, 4.528, 9.154], [10.387, 1.559, 10.497], [4.172, 0.146, 9.02], [1.446, 6.502, 11.296], [8.174, 5.014, 11.633], [0.184, 5.371, 11.217], [0.841, 7.601, 12.251], [7.151, 9.944, 12.284], [7.96, 9.428, 8.258], [1.252, 1.603, 11.346], [9.677, 0.153, 10.19], [6.523, 4.466, 5.766], [3.907, 4.44, 5.629], [3.986, 0.092, 5.875], [8.562, 9.465, 9.807], [1.427, 7.761, 5.8], [8.323, 10.082, 6.831], [6.856, 2.941, 12.683], [2.814, 5.838, 11.95], [5.176, 6.732, 5.867], [1.083, 5.178, 8.453], [6.45, 5.825, 7.984], [5.37, 0.556, 8.014], [7.686, 5.184, 18.612], [0.659, 8.699, 18.298], [7.555, 4.23, 21.129], [4.15, 4.915, 16.613], [7.414, 1.49, 18.765], [5.926, 9.131, 15.217], [7.556, 8.01, 22.508], [0.561, 6.764, 20.927], [4.056, 4.235, 21.139], [5.806, 5.346, 21.412], [4.054, 8.013, 22.514], [9.153, 0.397, 19.242], [5.806, 0.102, 21.421], [0.556, 4.234, 21.138], [9.306, 1.464, 22.901], [7.532, 0.177, 17.166], [2.305, 1.469, 22.908], [4.056, 2.765, 22.532], [5.806, 1.466, 22.898], [8.384, 0.45, 15.242], [8.961, 6.964, 15.921], [2.273, 5.459, 19.281], [2.306, 9.162, 22.945], [2.306, 3.914, 22.951], [3.064, 2.595, 17.845], [9.902, 6.542, 14.27], [9.302, 3.91, 22.95], [0.559, 9.488, 21.128], [4.048, 1.516, 20.945], [2.429, 0.161, 19.156], [2.304, 6.719, 22.892], [8.195, 3.281, 18.501], [7.554, 1.512, 20.943], [9.515, 5.544, 19.308], [2.454, 7.139, 17.451], [9.211, 8.98, 15.663], [5.677, 2.356, 17.898], [4.07, 6.375, 18.577], [7.255, 6.929, 14.634], [4.044, 6.764, 20.928], [5.83, 5.701, 15.691], [0.558, 8.012, 22.513], [5.808, 9.158, 22.94], [2.306, 0.108, 21.426], [7.556, 9.484, 21.122], [7.668, 5.417, 16.661], [8.36, 10.295, 13.268], [4.054, 9.489, 21.128], [4.24, 10.452, 14.992], [0.556, 2.765, 22.533], [4.112, 1.242, 18.853], [9.307, 6.714, 22.88], [9.472, 9.618, 17.68], [9.306, 5.345, 21.412], [2.305, 5.352, 21.417], [2.662, 9.17, 17.691], [5.878, 0.198, 19.34], [5.809, 3.911, 22.951], [2.669, 9.37, 15.68], [8.219, 7.988, 17.843], [5.804, 6.717, 22.879], [0.558, 1.516, 20.946], [7.556, 2.763, 22.529], [9.965, 0.755, 16.538], [4.351, 0.012, 17.145], [9.304, 9.155, 22.938], [7.319, 10.002, 10.698], [4.43, 2.948, 16.408], [9.307, 0.102, 21.421], [5.778, 5.344, 19.275], [7.554, 6.758, 20.924], [0.718, 6.65, 18.669], [5.527, 6.958, 17.172], [4.855, 6.847, 14.289], [0.466, 2.6, 18.29], [9.13, 7.174, 12.385], [10.489, 6.142, 16.924], [9.045, 8.07, 10.398], [6.12, 8.98, 17.674], [2.069, 7.004, 14.654], [3.596, 1.802, 15.068]]}, "structure_after_r2SCAN": {"cell_angstrom": [10.5, 10.5, 28.0], "elements": "O O Si Si Si Si O Si O O O Si O O O O O O O O Si Si Si Si O O O O O O O Si O O O O O O Si O Si O O O Si Si Si Si O O Si Si Si O O O Si O O O O O O Si Si Si O O O O O O Hf O O O Hf O Hf O O Hf Hf O Hf O O O O Hf O Hf Hf O O O O O O O O O O O O O O O O Hf O O Hf Hf O Hf O O O O Hf Hf Hf O Hf Hf Hf Hf O O O O O O Hf O O O O Hf Hf O O Hf O O Ra Dy O O Dy Ra O", "tags": "010000111110011101010010010000100010011011011011111011111011000100110000112111222221222122211122112221212111111212222112121212211211222112112121111111111", "positions_angstrom": [[1.488, 1.186, 6.848], [3.492, 1.52, 9.598], [5.208, 3.607, 6.192], [2.001, 6.512, 8.413], [0.108, 1.765, 7.543], [2.524, 10.424, 6.622], [9.677, 2.863, 11.14], [7.275, 2.299, 14.073], [3.115, 3.45, 11.267], [8.848, 2.013, 14.287], [6.517, 3.491, 14.912], [10.142, 4.735, 7.842], [2.964, 9.984, 8.141], [6.692, 8.052, 12.512], [4.46, 9.746, 10.368], [5.84, 0.007, 12.642], [0.076, 7.246, 5.049], [4.75, 8.026, 18.647], [6.92, 10.474, 6.061], [3.846, 9.156, 13.129], [5.449, 0.636, 6.395], [6.545, 5.991, 6.334], [3.977, 4.812, 11.292], [3.738, 6.014, 6.057], [5.057, 3.62, 7.809], [6.547, 3.825, 9.965], [7.717, 6.801, 5.578], [5.443, 2.107, 5.715], [2.614, 6.814, 5.224], [1.752, 9.341, 5.69], [2.058, 7.089, 9.89], [5.653, 4.68, 8.872], [9.348, 0.839, 7.033], [1.266, 7.563, 7.417], [5.384, 4.697, 12.13], [9.539, 5.99, 7.022], [3.376, 6.123, 7.642], [3.649, 1.054, 12.143], [9.508, 4.436, 10.763], [9.103, 8.836, 6.164], [4.374, 10.131, 11.965], [0.436, 1.981, 9.064], [10.342, 3.314, 7.062], [6.673, 0.994, 14.876], [6.77, 4.011, 11.575], [9.23, 7.217, 5.978], [2.845, 1.883, 11.038], [6.311, 7.616, 14.04], [4.458, 5.281, 9.815], [9.222, 4.535, 9.176], [10.422, 1.55, 10.513], [4.172, 0.146, 9.02], [1.506, 6.533, 11.304], [8.169, 4.935, 11.631], [0.219, 5.456, 11.2], [0.99, 7.677, 12.261], [7.136, 9.637, 12.241], [7.96, 9.428, 8.258], [1.314, 1.418, 11.317], [9.577, 0.216, 10.223], [6.523, 4.466, 5.766], [3.907, 4.44, 5.629], [3.986, 0.092, 5.875], [8.55, 9.461, 9.818], [1.427, 7.761, 5.8], [8.323, 10.082, 6.831], [6.991, 2.691, 12.491], [2.879, 5.837, 11.936], [5.176, 6.732, 5.867], [1.083, 5.178, 8.453], [6.45, 5.825, 7.984], [5.37, 0.556, 8.014], [8.252, 4.758, 18.503], [1.155, 8.348, 18.192], [8.149, 3.833, 21.011], [4.731, 4.532, 16.599], [7.999, 1.099, 18.654], [6.156, 8.851, 15.081], [8.15, 7.614, 22.39], [1.154, 6.367, 20.809], [4.65, 3.838, 21.021], [6.4, 4.949, 21.295], [4.648, 7.616, 22.396], [9.728, 0.003, 19.084], [6.4, -0.295, 21.303], [1.15, 3.837, 21.021], [9.899, 1.068, 22.783], [8.047, -0.149, 16.995], [2.899, 1.072, 22.79], [4.649, 2.368, 22.414], [6.4, 1.07, 22.781], [8.83, 0.148, 15.089], [9.393, 6.607, 15.8], [2.823, 5.079, 19.164], [2.9, 8.765, 22.827], [2.9, 3.517, 22.834], [3.691, 2.264, 17.779], [10.188, 6.169, 14.105], [9.896, 3.513, 22.832], [1.152, 9.091, 21.011], [4.642, 1.119, 20.828], [2.982, -0.181, 19.094], [2.898, 6.322, 22.774], [8.794, 2.881, 18.365], [8.148, 1.115, 20.825], [10.087, 5.149, 19.174], [2.993, 6.792, 17.376], [9.656, 8.648, 15.42], [6.278, 1.979, 17.823], [4.628, 6.018, 18.485], [7.62, 6.747, 14.517], [4.638, 6.367, 20.81], [6.268, 5.392, 15.602], [1.152, 7.615, 22.395], [6.402, 8.761, 22.822], [2.9, -0.289, 21.308], [8.15, 9.088, 21.004], [8.142, 5.083, 16.557], [8.48, 9.738, 13.141], [4.648, 9.092, 21.011], [4.496, 10.171, 14.904], [1.149, 2.368, 22.415], [4.684, 0.886, 18.745], [9.901, 6.318, 22.762], [10.006, 9.293, 17.466], [9.9, 4.948, 21.294], [2.899, 4.955, 21.299], [3.163, 8.823, 17.664], [6.462, -0.196, 19.218], [6.403, 3.514, 22.833], [2.97, 9.145, 15.715], [8.72, 7.725, 17.656], [6.398, 6.32, 22.761], [1.151, 1.12, 20.828], [8.15, 2.366, 22.411], [10.415, 0.446, 16.31], [4.832, -0.326, 17.058], [9.898, 8.758, 22.82], [7.241, 9.911, 10.677], [5.049, 2.572, 16.312], [9.901, -0.295, 21.304], [6.356, 4.957, 19.163], [8.148, 6.361, 20.807], [1.267, 6.295, 18.539], [6.054, 6.64, 17.086], [5.158, 6.517, 14.277], [1.078, 2.281, 18.297], [9.345, 7.416, 12.551], [10.988, 5.901, 16.775], [9.102, 8.104, 10.434], [6.594, 8.681, 17.502], [2.351, 6.792, 14.591], [3.985, 1.544, 15.034]]}, "notes_on_the_results": {"known_limit": "Where our DFT code holds a lanthanide's 4f shell in the core, it uses pslibrary's PAW files with an added f projector. That projector was set by agreement with VASP, so a repeat in VASP isn't wholly independent. "}, "run_times": ["melt and quench of 2 cells with the learned potential PET-MAD, 64 runs (153 atoms): 2,595 to 5,361 s each on 4 vCPUs (AMD EPYC, Intel Xeon).", "r²SCAN relaxation in our DFT code, 128 runs (153 atoms): 208 to 2,687 s each on 16 vCPUs (AMD EPYC, Intel Xeon).", "HSE06 single point in our DFT code, 4 runs (153 atoms): 413 to 945 s each on 16 vCPUs (AMD EPYC, Intel Xeon)."]}